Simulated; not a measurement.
{"formula": "AgIn2Al", "space_group": "R3m", "property": "relaxed structure and formation energy", "method": {"name": "r²SCAN", "program": "dft", "known_error": "On alloys and other crystals with few anions or none in our tests, it missed measured formation enthalpies by 0.05 eV per atom and volumes by 1.5% on average. Its competing phases and elements may have used any of our builds. Put on one zero, their energies agreed within 0.13 meV per atom in nine of ten, but about one magnetic run in fifty ended in another state."}, "notes": ["A learned potential took the relaxation's first steps, and DFT finished it. No distortion of lower symmetry was looked for, except any that an order of spins or orbitals brings, so the crystal may be unstable against one.", "The hull is built from a list of measured and predicted phases of these elements, in the same method. Most of those were relaxed by a learned potential and then loosely by DFT, which in a few left the potential's cell as it was.", "In our tests the cohesive energies of 22 transition metals missed by 0.4 eV per atom on average, and a compound carries its elements' errors in proportion.", "The states at the Fermi level are averaged over about 0.1 eV.", "A label such as In1 counts that element's sites, in the structure's order.", "The formation energy is relative to fcc Ag, tetragonal In and fcc Al.", "Our list of phases has no other structure of this formula, so none was compared."], "structure": {"cell": {"a": 3.34, "c": 26.399}, "sites": [["Ag", "3a", 0, 0, 0], ["In", "3a", 0, 0, 0.2489], ["In", "3a", 0, 0, 0.488], ["Al", "3a", 0, 0, 0.7371]], "relaxed_in": "r²SCAN", "before_relaxation": {"source": "a calculated one from the Alexandria database", "space_group": "R3m", "cell": {"a": 3.255, "c": 28.436}, "sites": [["Ag", "3a", 0, 0, 0], ["In", "3a", 0, 0, 0.2483], ["In", "3a", 0, 0, 0.487], ["Al", "3a", 0, 0, 0.7363]]}}, "values": {"formation_energy_eV_per_atom": 0.075, "energy_above_hull_meV_per_atom": 124, "cohesive_energy_eV_per_atom": 2.74, "band_gap_eV": 0.0, "states_at_fermi_level_per_eV_per_atom": 0.32, "unenhanced_sommerfeld_coefficient_mJ_per_K2_per_mol_of_atoms": 0.75, "density_g_per_cm3": 7.12, "volume_Å3_per_atom": 21.25, "magnetic_order": "none", "dimensions_of_bonding": 3, "is_polar": true, "nearest_neighbours_Å": {"Ag–Al": 2.68, "In–Al": 2.94, "Ag–In": 2.95}, "neighbours": {"Ag": "3 Al at 2.68 Å, 3 In at 2.95 Å and 6 Ag at 3.34 Å [distorted cuboctahedron]", "In1": "3 Ag at 2.95 Å and 9 In (3 at 3.15 and 6 at 3.34 Å) [cuboctahedron]", "In2": "3 Al at 2.94 Å and 9 In (3 at 3.15 and 6 at 3.34 Å) [cuboctahedron]", "Al": "3 Ag at 2.68 Å and 3 In at 2.94 Å"}, "shortest_distances_of_other_pairs_Å": {"Al–Al": 3.34}, "lowest_mixture_of_other_formulas": [{"formula": "AgIn2", "space_group": "Fm-3m", "share_of_atoms": 0.75, "formation_energy_eV_per_atom": -0.066, "structure_is_by_analogy": true}, {"formula": "Al", "share_of_atoms": 0.25}], "energy_above_that_mixture_meV_per_atom": 124}, "notes_on_the_results": {"notes": ["The AgIn₂ in the mixture lies 19 meV per atom below a measured form, which is in space group I4/mcm (COD 1509415).", "No moments survive from a start with parallel spins."]}, "run_times": {"relaxation_and_ground_state": ["The learned potential PET-MAD, first guess at the structure, which DFT may not use (4 atoms): 15 s on 4 vCPUs (Intel Xeon).", "r²SCAN single point, 3 runs (4 atoms): from 6 s (98 k-points, spin-polarised) to 10 s (432 k-points, spin-polarised, light settings) on 4 vCPUs (AMD EPYC), summing to 22 s.", "r²SCAN relaxation (4 atoms, 432 k-points, 7 steps): 17 s on 4 vCPUs (AMD EPYC).", "r²SCAN relaxation (4 atoms, 2,646 k-points, 12 steps): 30 s on 16 vCPUs (Intel Xeon).", "r²SCAN single point with band energies (4 atoms, 675 k-points, bands at 276 k-points): 20 s on 4 vCPUs (AMD EPYC).", "Together these used 13 vCPU-minutes."]}}